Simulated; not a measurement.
{"formula": "Ga2AsP", "space_group": "R3m", "property": "point defect", "of": {"defect": "interstitial H"}, "method": {"name": "r²SCAN supercell at one k-point, searched from several starting structures in PBEsol, corrected for its size, and set against HSE06's band edges", "program": "VASP 6.6.1, with our DFT code for the band edges and the permittivity, and pydefect 0.10.1 for the correction", "known_error": "Hydrogen's levels were 0.07 eV from measured ones on average in eight semiconductors; formation energies were 0.5 eV off for Schottky and Frenkel pairs, nearly all in halides, and a like calculation of neutral oxygen vacancies was 0.8 eV off."}, "notes": ["Charges from +1 to −1 were calculated, in a supercell of 48 atoms whose images lie 10.4 Å apart. There, at one mean-value k-point, away from Γ, VASP relaxed twelve defect structures with PBEsol, and then, with r²SCAN, the best at each charge that the defect held. A relaxation stops, often at its first step in the second functional, once it is predicted to gain under 4 meV more in the first or 8 meV in the second, and that gain is counted. One that runs out of steps may have up to 50 meV left. The size correction (after Kumagai and Oba) uses a static permittivity of 12.3 to 12.4 by axis.", "H₂ is taken as no richer than at 1000 K and 1 bar, and all else is at 0 K.", "Only its likeliest places were calculated, so a lower one may have been missed. Only the nearest neighbours are listed, so longer bonds may be left out.", "The remaining notes are on the crystal's structure and ground state.", "The gap in r²SCAN is typically 20 to 30% too narrow, by our tests."], "caution": "The crystal's structure or ground state is in some doubt; see the notes after the results.", "values": {"host_band_gap_eV": 1.85, "stable_charges": [1, -1], "transition_levels": [{"charges": "+1/-1", "above_valence_band_eV": 0.94, "below_conduction_band_eV": 0.92}], "formation_energy_with_fermi_level_at_valence_band_top_eV": {"+1": 1.37, "0": 2.83, "-1": 3.25}, "formation_energy_with_fermi_level_in_mid_gap_eV": 2.3, "growth_for_these_energies": {"favours_the_defect": "most", "chemical_potentials_from_elements_at_0_K_eV": {"H": -0.71}, "in_equilibrium_with": ["H₂ gas at 1000 K and 1 bar"]}}, "structure": {"cell": {"a": 3.93, "c": 19.261}, "sites": [["Ga", "3a", 0, 0, 0], ["Ga", "3a", 0, 0, 0.4952], ["As", "3a", 0, 0, 0.6224], ["P", "3a", 0, 0, 0.1226]], "relaxed_in": "r²SCAN", "starting_structure": "a calculated one from the Materials Project"}, "ground_state": {"method": "r²SCAN", "program": "our DFT code", "energy_above_hull_meV_per_atom": 10, "magnetic_order": "none"}, "notes_on_the_results": {"notes": ["Aligned by the mean electrostatic potential, HSE06's valence-band top lies 0.20 eV below r²SCAN's, and its conduction-band bottom 0.21 eV above r²SCAN's, whose gap is 1.45 eV with the supercell's settings. Unless it is said below, a deep level stays put while those edges move, so its depth changes by that edge's shift.", "The level (+1/−1) takes more than one electron at once (negative U), and there the charge 0 lies 0.52 eV higher.", "At a charge of +1, it has 1 P at 1.40 Å. At a charge of −1, it has 1 Ga at 1.66 Å.", "The remaining notes are on the crystal's structure and ground state.", "Another structure of this formula, one from Alexandria in space group I-42d, lies 6 meV per atom below the crystal."]}, "run_times": {"this_property": ["Our DFT code, r²SCAN single point (4 atoms, 108 k-points): 2 s on 4 vCPUs (AMD EPYC 9R45).", "Our DFT code, HSE06 single point with band energies (4 atoms, 196 k-points, bands at 1 k-point): 16 s on 16 vCPUs (AMD EPYC).", "Our DFT code, r²SCAN single point with band energies (4 atoms, 256 k-points, bands at 4 k-points): 5 s on 4 vCPUs (Intel Xeon 6975P-C).", "Our DFT code, r²SCAN DFPT Γ-point phonons, permittivity and Born charges with their ground state (4 atoms, 256 k-points, 864-point k-mesh for the density and further k-points of its own for the field's response): 1.8 min on 4 vCPUs (AMD EPYC).", "pydefect, finite-size charge corrections, 12 runs: 2 to 3 s each on 4 vCPUs, summing to 31 s.", "Its runs, timed or not, include those on the perfect crystal, and any on an element, but not those behind its hull of competing phases."]}}